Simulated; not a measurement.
{"formula": "Rb5Li6B11O22", "space_group": "C2", "property": "relaxed structure and ground state", "method": {"name": "PBE+D3", "program": "dft", "in_general": "The crystal is relaxed with density functional theory in a plane-wave PAW code, using PBE+D3, with spin. That is PBE, a GGA functional, with the D3(BJ) correction for dispersion forces. DFT starts from a learned potential's guess (PET-MAD or PET-OMat) where that lies near the starting structure, and from the starting structure too where the guess goes far. A few collinear magnetic orders are tried wherever a moment survives, and the relaxation keeps the starting symmetry unless such an order lowers it. All this is at 0 K, for perfectly ordered crystals, without zero-point energy, spin–orbit coupling or a Hubbard U."}, "values": {"volume_Å3_per_atom": 12.44, "density_g_per_cm3": 2.85, "formation_energy_eV_per_atom": -2.381, "band_gap_eV": 4.5, "least_direct_gap_eV": 4.64, "magnetic_order": "none"}, "structure": {"cell": {"a": 11.672, "b": 7.122, "c": 13.774, "beta": 107.05}, "sites": [["Rb", "2a", 0, 0, 0], ["Rb", "4c", 0.1795, 0.1561, 0.7874], ["Rb", "4c", 0.2005, 0.3491, 0.4115], ["Li", "4c", 0.0804, 0.5349, 0.5945], ["Li", "4c", 0.2066, 0.319, 0.0452], ["Li", "4c", 0.225, 0.6845, 0.7681], ["B", "2b", 0, 0.1588, 0.5], ["B", "4c", 0.006, 0.864, 0.4093], ["B", "4c", 0.0119, 0.7247, 0.7658], ["B", "4c", 0.0486, 0.4247, 0.1636], ["B", "4c", 0.1457, 0.5687, 0.9262], ["B", "4c", 0.1581, 0.918, 0.3162], ["O", "2b", 0, 0.3483, 0.5], ["O", "2b", 0, 0.7567, 0.5], ["O", "4c", 0.0456, 0.0555, 0.5899], ["O", "4c", 0.0526, 0.5413, 0.2454], ["O", "4c", 0.0632, 0.4193, 0.9151], ["O", "4c", 0.0627, 0.7585, 0.6816], ["O", "4c", 0.0711, 0.8725, 0.2247], ["O", "4c", 0.1176, 0.7202, 0.8594], ["O", "4c", 0.1317, 0.8857, 0.4072], ["O", "4c", 0.1407, 0.3188, 0.1582], ["O", "4c", 0.2351, 0.4896, 0.683], ["O", "4c", 0.2497, 0.064, 0.0007]], "relaxed_in": "PBE+D3", "starting_structure": "a measured one from the Crystallography Open Database", "before_relaxation": {"space_group": "C2", "cell": {"a": 11.625, "b": 7.101, "c": 13.744, "beta": 106.87}, "sites": [["Rb", "2a", 0, 0, 0], ["Rb", "4c", 0.1758, 0.1466, 0.7871], ["Rb", "4c", 0.2034, 0.3501, 0.4114], ["Li", "4c", 0.0799, 0.5226, 0.5963], ["Li", "4c", 0.2077, 0.3151, 0.0458], ["Li", "4c", 0.2266, 0.6755, 0.7673], ["B", "2b", 0, 0.1541, 0.5], ["B", "4c", 0.0058, 0.8561, 0.4099], ["B", "4c", 0.0134, 0.7168, 0.7655], ["B", "4c", 0.048, 0.4195, 0.1646], ["B", "4c", 0.1471, 0.5635, 0.9269], ["B", "4c", 0.1573, 0.9113, 0.3168], ["O", "2b", 0, 0.3392, 0.5], ["O", "2b", 0, 0.7504, 0.5], ["O", "4c", 0.0457, 0.0479, 0.5894], ["O", "4c", 0.0498, 0.5354, 0.2453], ["O", "4c", 0.0629, 0.416, 0.9139], ["O", "4c", 0.0642, 0.7543, 0.6813], ["O", "4c", 0.0698, 0.8657, 0.225], ["O", "4c", 0.1184, 0.7156, 0.8587], ["O", "4c", 0.1306, 0.8768, 0.4061], ["O", "4c", 0.14, 0.3174, 0.1591], ["O", "4c", 0.2362, 0.4804, 0.6836], ["O", "4c", 0.2495, 0.0596, 0.0011]]}}, "measured": ["Measured at 153 K: a = 11.625 Å, b = 7.101 Å, c = 13.744 Å and β = 106.87° (Yang et al., Crystal Growth & Design, 2011; COD 4500907). The relaxed volume is 0.8% larger. In the measured cell, the relaxed fractional coordinates put every atom within 0.07 Å of its measured place."], "notes_on_the_results": {"notes": ["Relaxed Rb₅Li₆B₁₁O₂₂: space group C2, 44 atoms in the primitive cell, 12.44 Å³ per atom, 2.85 g/cm³", "Neighbours: Rb1 and Rb2 have 10 O at 2.80 to 3.52 Å and 2 Li at 3.24 to 3.42 Å [more O from 3.79 Å]. Rb3 has 9 O at 2.70 to 3.43 Å and 1 Li at 3.08 Å [1 more O at 3.55 Å]. Li1 has 4 O at 1.89 to 2.09 Å [LiO₄, with angles of 71 to 146°]. Li2 has 5 O at 1.93 to 2.20 Å. Li3 has 4 O at 1.84 to 2.04 Å [LiO₄, with angles of 72 to 134°]. B1, B4, B5 and B6 have 3 O at 1.33 to 1.43 Å. B2 and B3 have 4 O at 1.46 to 1.50 Å. O1, O10, O11 and O12 have 1 B at 1.33 to 1.35 Å, 2 Li at 1.84 to 2.03 Å and 2 Rb at 2.88 to 3.24 Å. O2 and O6 have 2 B at 1.47 to 1.48 Å (118 to 121° apart) and 2 Li at 1.99 to 2.09 Å. O3, O4 and O9 have 2 B at 1.39 to 1.49 Å (116 to 123° apart) and 2 Rb (1 at 2.70 to 2.80 and 1 at 3.31 to 3.39 Å). O5 has 2 B at 1.41 and 1.43 Å (120° apart), 1 Li at 2.18 Å and 2 Rb at 3.14 and 3.37 Å. O7 has 2 B at 1.41 and 1.46 Å (114° apart) and 3 Rb (1 at 3.10, 1 at 3.34 and 1 at 3.52 Å). O8 has 2 B at 1.39 and 1.50 Å (124° apart), 2 Li at 2.04 and 2.20 Å and 2 Rb at 3.34 and 3.40 Å. The shortest Li–B distance is 2.38 Å, Li–Li 2.64 Å and Rb–B 3.24 Å.", "Formation energy: −2.381 eV per atom, from bcc Rb (space group Im-3m), bcc Li (space group Im-3m), α-rhombohedral B (space group R-3m) and O₂ molecules.", "Magnetism: no moments survive from a start with parallel spins.", "Band gap (PBE+D3): 4.50 eV, indirect, from a point near k = (0, 0.67, 0) to Γ. The least direct gap is 4.64 eV, at Γ. Here k is in the reciprocal axes of the conventional cell."]}, "run_times": {"this_calculation": ["The learned potential PET-MAD, first guess at the structure, which DFT may not use (44 atoms): 37 s on 4 vCPUs (Intel Xeon).", "PBE+D3 single point, 2 runs (44 atoms): 13 s (24 k-points, spin-polarised) and 17 s (72 k-points) on 16 vCPUs (AMD EPYC).", "PBE+D3 relaxation (44 atoms, 24 k-points, 7 steps): 22 s on 16 vCPUs (AMD EPYC).", "PBE+D3 single point with band energies, 2 runs (44 atoms, 24 k-points): 10 s (bands at 15 k-points) and 22 s (bands at 53 k-points) on 16 vCPUs (AMD EPYC).", "s-dftd3, D3 dispersion energies at several volumes (44 atoms): 1 s on 4 vCPUs (Intel Xeon).", "Together these used 25 vCPU-minutes."]}}